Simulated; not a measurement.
{"material": "amorphous Hf₅₆Al₃₅Si₉ oxide", "nominal_atomic_percent": {"Al": 12.39, "Hf": 19.82, "O": 64.6, "Si": 3.19}, "how_its_cells_were_made": "The learned potential PET-MAD-S 1.6 cooled 6 melts of about 98 atoms (starting temperature 4100 to 4400 K) at 91 to 97 K/ps, with its pressure corrected to DFT's, to 45% of their starting temperature, and then to 300 K in a few ps. VASP, in r²SCAN+rVV10 without spin, then relaxed each glass's atoms and volume at 0 K. Springs kept the hot anions from pairing. So fast a quench leaves more disorder than a real glass has, and the composition may really crystallise or unmix.", "cell": "Number 6 of 6. One cell's values scatter about the glass's.", "atoms_in_the_cell": {"Al": 12, "Hf": 19, "O": 64, "Si": 4}, "structure": {"method": "A learned potential's quench, last relaxed in r²SCAN+rVV10 by our DFT code.", "cubic_cell_side_angstrom": 10.582, "positions_angstrom": {"Al": [[6.14, 1.2, 8.78], [2.57, 2.11, 2.53], [7.39, 5.23, 8.98], [5.3, 3.76, 6.72], [5.8, 8.76, 9.06], [0.52, 9.51, 7.61], [10.26, 7.49, 5.2], [10.38, 4.42, 6.25], [0.93, 1.76, 7.44], [1.48, 6.41, 7.01], [3.39, 1.43, 5.79], [8.91, 7.81, 8.89]], "Hf": [[10.06, 9.27, 2.7], [10.56, 4.68, 9.77], [5.53, 9.26, 6.04], [3.49, 4.98, 1.28], [5.29, 3.4, 3.7], [9.22, 5.71, 3.32], [7.61, 10.11, 0.49], [8.57, 10.17, 6.25], [1.43, 7.33, 10.42], [9.6, 1.59, 9.68], [4.19, 6.09, 8.42], [6.98, 6.53, 6.24], [0.22, 1.36, 4.48], [1.46, 10.29, 10.53], [3.9, 6.37, 4.58], [2.96, 9.84, 3.56], [4.51, 0.72, 0.89], [7.64, 0.83, 3.45], [3.2, 2.89, 9.34]], "O": [[7.02, 2.65, 3.64], [9.47, 9.12, 4.89], [2.34, 6.73, 8.62], [10.32, 5.1, 1.64], [8.49, 3.79, 8.92], [8.09, 9.37, 2.29], [3.87, 4.03, 7.74], [10.35, 7.36, 3.37], [8.86, 1.25, 5.15], [2.91, 3.05, 0.96], [3.88, 10.3, 5.38], [6.61, 2.53, 7.46], [0.65, 8.73, 1.19], [0.94, 2.7, 2.73], [0.35, 5.18, 7.78], [7.66, 1.08, 9.67], [0.53, 2.85, 6.01], [7.04, 5.64, 10.58], [2.85, 6.92, 1.31], [5.64, 4.91, 5.27], [5.55, 4.34, 1.81], [6.76, 10.43, 4.99], [9.7, 0.03, 0.31], [2.9, 7.93, 3.99], [2.47, 0.44, 1.81], [8.63, 6.5, 5.15], [6.13, 5.13, 7.74], [10.05, 6.76, 9.84], [4.37, 1.87, 2.72], [7.39, 8.49, 6.46], [0.55, 0.55, 8.8], [1.01, 10.06, 3.8], [8.62, 4.06, 6.35], [6.53, 0.8, 1.65], [5.87, 10.3, 7.81], [5.3, 7.73, 7.61], [9.13, 1.67, 7.63], [4.4, 9.3, 2.01], [2.94, 0.95, 10.0], [0.5, 0.26, 6.37], [1.66, 5.16, 10.54], [3.16, 6.17, 6.37], [0.74, 7.99, 6.58], [8.15, 6.5, 8.02], [5.15, 6.79, 1.73], [4.83, 7.56, 10.02], [7.5, 6.0, 2.53], [2.39, 1.52, 4.32], [5.52, 7.5, 5.0], [1.09, 8.85, 9.13], [7.51, 8.54, 9.73], [4.21, 4.85, 10.03], [3.52, 4.75, 3.38], [9.88, 2.95, 0.6], [9.42, 3.69, 3.46], [5.05, 2.11, 9.78], [2.96, 8.92, 0.05], [0.82, 2.94, 8.97], [9.61, 0.8, 2.87], [2.72, 1.7, 7.39], [5.62, 10.09, 10.27], [9.37, 9.23, 7.92], [0.49, 5.79, 5.36], [4.7, 2.55, 5.53]], "Si": [[4.12, 8.0, 0.94], [6.37, 5.72, 1.44], [10.28, 3.52, 2.09], [8.2, 2.98, 7.44]]}}, "density": {"method": "The volume that VASP's r²SCAN+rVV10 gave after the learned potential's quench.", "known_error": "It was 4% from the measured density (root mean square) in 45 oxide glasses and dense films.", "g_per_cm3": 6.8}, "thermal_conductivity": {"method": "Calculated by the harmonic theory of Allen and Feldman, in r²SCAN+rVV10 without spin, by our plane-wave PAW DFT code. That relaxed the cell's atoms again at its volume, to 0.003 eV/Å, and found its force constants by perturbation theory, at 500 eV and Γ. They were interpolated to 4×4×4 wavevectors, with the long-ranged forces of the Born charges. A mode's diffusivity sums its couplings to the others by the heat flux, and we gave that sum's delta function a Gaussian's standard deviation of 1.3 meV, which is four spacings of the lower half of the modes. The modes have Bose–Einstein statistics, and the structure is frozen at every temperature. Anharmonicity, the long free paths of sound waves, any electrons' heat and a film's interfaces are left out.", "known_error": "It usually reads low, and it failed its check on films. For about 55 bulk oxide glasses at room temperature, it gave a median 0.8 of the measured value, and 0.65 to 1.1 for eight in ten. About a quarter of those were measured as diffusivities, which we multiplied by our own heat capacities. For 19 oxide and nitride films the median was 0.8 too, but that range was 0.5 to 1.6, and it predicted the changes between one laboratory's films no better than assuming none. In–Zn and In–Ga–Zn oxides read 0.45 to 0.75, and no oxide of Hf or Zr could be checked. Other temperatures are nearly unchecked, and the cold values can be much lower still, as Si₃N₄'s was at 100 K.", "at_300_k_w_per_m_k": 0.81, "along_x_y_and_z_at_300_k_w_per_m_k": [0.787, 0.861, 0.782], "by_temperature_w_per_m_k": {"100 K": 0.363, "150 K": 0.52, "200 K": 0.644, "250 K": 0.739, "300 K": 0.81, "400 K": 0.902, "500 K": 0.956, "600 K": 0.989}}, "dielectric_response": {"method": "Perturbation theory in r²SCAN+rVV10 by our DFT code, on a shifted 2×2×2 mesh, with the ions' part from the harmonic modes at Γ. One soft mode can dominate that part in a cell.", "known_error": "These weren't themselves checked against measurements. In 356 oxide cells both constants were a median 2% above those of a method in VASP, whose static constant erred by about 25% against measured oxides. That one was 1.6 to 1.8 times too high for five of nine films with much La or Zr, and only 0.4 to 0.6 of the four highest measured constants, those of Nb₂O₅, SrTa₂O₆, LaLuO₃ and a bismuth borate.", "electronic_dielectric_constant": 3.63, "static_dielectric_constant": 14.2, "mean_born_charges_e": {"Al": 2.95, "Hf": 4.78, "O": -2.19, "Si": 3.43}}, "run_times": ["r²SCAN+rVV10 relaxation, perturbation theory with a field and Allen–Feldman sums in our DFT code (99 atoms): 566 s on 16 vCPUs (AMD EPYC)."]}